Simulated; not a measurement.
{"series": "added HF (4/9 for each (1×1) cell), on H-ended (111) faces of the class: group IV", "what_changes": "the material, and with it the slab's cell and thickness", "about": "These values are gathered from the members' own records, and the series may have further members that aren't given here. A pair of members is compared in the methods that have both. The methods disagree on it if two put it in opposite orders, each by more than any stated margin, and it's otherwise too close to tell if one is within that margin. Signs are counted likewise. A percentage is null where the mean size is within the margin. Agreement between methods doesn't show that they're right.", "quantities": [{"quantity": "the mean energy of HF(g) → HF(surface, split or whole), in eV", "methods_and_checks": ["r²SCAN+rVV10, on the lowest structures that a search on learned potentials and DFT's relaxations found. A mean or a change counts from the starting surface. RPBE, rev-vdW-DF2 and HSE06 are single points on the r²SCAN+rVV10 structures and lattice, and of those only rev-vdW-DF2 has dispersion. The cell keeps the untreated lattice, so a modified layer can be strained. Energies have no zero-point, thermal or spin–orbit terms, and none is a barrier. Against measurements, r²SCAN+rVV10 overbound atoms on metals by a mean 12% of their bonds (28% for halogens), where RPBE erred by 5%, and its shifts of levels were off by 38%. Both missed our marks. No binding energy was checked on a semiconductor."], "members": [{"member": "Ge(111), with one H on each top Ge atom, at 3.2 per nm²", "note": "Back bonds broken in the cell: 1. Added atoms that lie beneath a neighbour, other than H on N, O or a halogen: 0. Atoms other than H, N, O, S and halogens that lie over 1.2 Å from the starting places that they best match: 1 Ge (up to 1.2 Å). Still whole: 3 of the 4 HF. A whole HF that only dispersion holds didn't count, and might be lower.", "r²SCAN+rVV10": -0.32, "RPBE": -0.07, "rev-vdW-DF2": -0.28, "HSE06": -0.16}, {"member": "Si(111), with one H on each top Si atom, at 3.5 per nm²", "note": "Back bonds broken in the cell: 5. Added atoms that lie beneath a neighbour: 0. Atoms other than H, N, O, S and halogens that lie over 1.2 Å from the starting places that they best match: 2 Si (up to 4.5 Å; 2 lifted by over 1.5 Å, and at most 3.3). Still whole: 0 of the 4 HF. New bonds among the surface's own atoms: 1 Si–Si.", "r²SCAN+rVV10": -1.12, "RPBE": -0.79, "rev-vdW-DF2": -1.02, "HSE06": -0.93}], "agreement": {"margin": 0.03, "all methods": {"on_each_member's_sign": {"agree": 2, "disagree": 0}, "on_each_pair's_order": {"agree": 1, "disagree": 0}}, "RPBE against r²SCAN+rVV10": {"on_each_member's_sign": {"agree": 2, "disagree": 0}, "on_each_pair's_order": {"agree": 1, "disagree": 0}, "mean_difference": 0.29, "mean_absolute_difference_as_percent_of_the_mean_size": 40.3, "mean_absolute_difference_in_changes_between_members_as_percent_of_their_mean_size": 10.0}, "rev-vdW-DF2 against r²SCAN+rVV10": {"on_each_member's_sign": {"agree": 2, "disagree": 0}, "on_each_pair's_order": {"agree": 1, "disagree": 0}, "mean_difference": 0.07, "mean_absolute_difference_as_percent_of_the_mean_size": 9.7, "mean_absolute_difference_in_changes_between_members_as_percent_of_their_mean_size": 7.5}, "HSE06 against r²SCAN+rVV10": {"on_each_member's_sign": {"agree": 2, "disagree": 0}, "on_each_pair's_order": {"agree": 1, "disagree": 0}, "mean_difference": 0.175, "mean_absolute_difference_as_percent_of_the_mean_size": 24.3, "mean_absolute_difference_in_changes_between_members_as_percent_of_their_mean_size": 3.8}}}, {"quantity": "the rise of the vacuum level over the slab's inside, in eV", "methods_and_checks": ["r²SCAN+rVV10, on the lowest structures that a search on learned potentials and DFT's relaxations found. A mean or a change counts from the starting surface. RPBE, rev-vdW-DF2 and HSE06 are single points on the r²SCAN+rVV10 structures and lattice, and of those only rev-vdW-DF2 has dispersion. The cell keeps the untreated lattice, so a modified layer can be strained. Energies have no zero-point, thermal or spin–orbit terms, and none is a barrier. Against measurements, r²SCAN+rVV10 overbound atoms on metals by a mean 12% of their bonds (28% for halogens), where RPBE erred by 5%, and its shifts of levels were off by 38%. Both missed our marks. No binding energy was checked on a semiconductor. A rebuilt layer's shift of levels depends on the structure that its search ended in, which all the methods share. In 76 such layers a second search moved it by a mean 22% (0.24 eV) in r²SCAN+rVV10, and by up to 2 eV, with a change of sign. It moved 78 plain overlayers' shifts by a mean 4%, and seven of those by 0.05 to 0.5 eV."], "members": [{"member": "Ge(111), with one H on each top Ge atom, at 3.2 per nm²", "r²SCAN+rVV10": 0.69, "RPBE": 0.67, "rev-vdW-DF2": 0.67, "HSE06": 0.72}, {"member": "Si(111), with one H on each top Si atom, at 3.5 per nm²", "r²SCAN+rVV10": 0.48, "RPBE": 0.47, "rev-vdW-DF2": 0.47, "HSE06": 0.53}], "agreement": {"margin": 0.03, "all methods": {"on_each_member's_sign": {"agree": 2, "disagree": 0}, "on_each_pair's_order": {"agree": 1, "disagree": 0}}, "RPBE against r²SCAN+rVV10": {"on_each_member's_sign": {"agree": 2, "disagree": 0}, "on_each_pair's_order": {"agree": 1, "disagree": 0}, "mean_difference": -0.015, "mean_absolute_difference_as_percent_of_the_mean_size": 2.6, "mean_absolute_difference_in_changes_between_members_as_percent_of_their_mean_size": 4.8}, "rev-vdW-DF2 against r²SCAN+rVV10": {"on_each_member's_sign": {"agree": 2, "disagree": 0}, "on_each_pair's_order": {"agree": 1, "disagree": 0}, "mean_difference": -0.015, "mean_absolute_difference_as_percent_of_the_mean_size": 2.6, "mean_absolute_difference_in_changes_between_members_as_percent_of_their_mean_size": 4.8}, "HSE06 against r²SCAN+rVV10": {"on_each_member's_sign": {"agree": 2, "disagree": 0}, "on_each_pair's_order": {"agree": 1, "disagree": 0}, "mean_difference": 0.04, "mean_absolute_difference_as_percent_of_the_mean_size": 6.8, "mean_absolute_difference_in_changes_between_members_as_percent_of_their_mean_size": 9.5}}}]}